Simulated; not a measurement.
{"formula": "TiTa5Nb4", "space_group": "P4/mmm", "property": "orbital make-up of the electronic states", "method": {"name": "r²SCAN, with Löwdin's projections of the states", "program": "our DFT code", "known_error": "In our tests on 61 crystals, our DFT code and VASP agreed within 0.05 eV on a centre and 1 point on a share nine times in ten, but another choice of orbitals often changes a share by 10 to 60% of itself, and typically moves a centre by 0.1 eV, or by 0.3 for an early metal's d and 0.7 for a metal's p."}, "notes": ["Our DFT code projects the states on free atoms' orbitals, made orthogonal by Löwdin's method, and our own script averages over energy, so counts and shares are approximate.", "A shell's centre is the mean energy of the middle 80% of its filled states, over all its element's atoms, and its marks are the means around their 10% and 90% points. Its count includes its share of the bonds, so a formally empty shell has one too.", "Energies are from the Fermi level, and states are counted down to −17 eV. A shell may have gaps between its marks, so its centre is a mean and needn't be a level. Weight in a distant band can pull a mark far out, and the centre too.", "Densities of states are of both spins, and are converged to about 5%, except beside narrow peaks and in dips. Those at the Fermi level are averaged over about 0.1 eV, so beside a steep edge they take in its tail.", "The rest of the states lies in shells that aren't named, such as most elements' outer s, or in no orbital, as between the atoms. Most metals' empty p shells aren't projected on, so their neighbours' counts and shares take in part of that weight.", "These states are calculated without spin–orbit coupling, which would split Ta 5d."], "caution": "The crystal's structure or ground state is in some doubt; see the notes after the results.", "values": {"filled_shells": {"Ti 3d": {"electrons_per_atom": 2.8, "centre_eV": -1.22, "lower_mark_eV": -3.1, "upper_mark_eV": -0.2}, "Ta 5d": {"electrons_per_atom": 4.0, "centre_eV": -1.63, "lower_mark_eV": -3.4, "upper_mark_eV": -0.3}, "Nb 4d": {"electrons_per_atom": 4.3, "centre_eV": -1.72, "lower_mark_eV": -3.6, "upper_mark_eV": -0.3}}, "states_at_the_fermi_level_per_eV_per_atom": 1.27, "mean_states_per_eV_per_atom_in_ranges_from_the_fermi_level": {"−1.5 to 0 eV": 1.52, "−0.3 to 0 eV": 1.59, "0 to 0.3 eV": 1.15, "0 to 1.5 eV": 0.68}, "shares_at_the_fermi_level_percent": {"Ta 5d": 40, "Nb 4d": 35, "Ti 3d": 9, "the rest": 16}, "states_at_the_fermi_level_per_eV_per_atom_of_its_element": {"Ti 3d": 1.17, "Ta 5d": 1.01, "Nb 4d": 1.11}}, "structure": {"cell": {"a": 3.31, "c": 16.421}, "sites": [["Ti", "1a", 0, 0, 0], ["Ta", "1d", 0.5, 0.5, 0.5], ["Ta", "2h", 0.5, 0.5, 0.1008], ["Ta", "2h", 0.5, 0.5, 0.2984], ["Nb", "2g", 0, 0, 0.1986], ["Nb", "2g", 0, 0, 0.3998]], "relaxed_in": "r²SCAN", "starting_structure": "a calculated one from the Alexandria database"}, "ground_state": {"method": "r²SCAN", "program": "our DFT code", "energy_above_hull_meV_per_atom": 30, "magnetic_order": "antiferromagnetic"}, "notes_on_the_results": {"notes": ["Within 1.5 eV of the Fermi level the density of states, per eV and atom and averaged over about 0.1 eV, is highest (1.78) at −1.35 eV. It stays above half of that from −1.73 to +0.47 eV, which reaches beyond those 1.5 eV. Within 1.5 eV of the Fermi level it is lowest (0.28) at +1.40 eV.", "The remaining notes are on the crystal's structure and ground state.", "Another structure of this formula, one from Alexandria in space group C2/m, lies 5 meV per atom below the crystal.", "Only some starts reach its moments, and DFT often gives such a metal moments that the real one lacks, so this one's may not be real."]}, "run_times": {"this_property": ["Our DFT code, r²SCAN single point with density of states (20 atoms, 192 k-points, 784-point k-mesh for the density of states, spin-polarised): 61 s on 16 vCPUs (AMD EPYC)."]}}